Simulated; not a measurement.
{"formula": "K4AgCl6", "space_group": "P4/mnc", "property": "refractive index and optical absorption", "method": {"name": "r²SCAN+rVV10 by independent particles, moved to HSE06's gap, without excitons, local fields, phonons or spin–orbit coupling", "program": "dft", "known_error": "We have no test on magnets, and in our tests on 54 other crystals with direct gaps over 1.2 eV, it missed the refractive index measured below the gap by 3% on average."}, "notes": ["The onsets share the error of HSE06's gap. We have no test on such magnets, and in our tests on 44 magnetic insulators of 3d metals HSE06 missed the measured gap by 0.7 eV on average.", "The remaining notes are on the crystal's structure and ground state.", "Without a U, the gap in r²SCAN+rVV10 of a compound with moments on an open d shell can be several times too narrow.", "r²SCAN+rVV10 can choose the wrong magnetic order, or give one to a crystal that really has none."], "caution": "Some of these results are doubtful; see the notes after them.", "structure": {"cell": {"a": 8.326, "c": 8.408}, "sites": [["K", "8g", 0.1573, 0.6573, 0.25], ["Ag", "2a", 0, 0, 0], ["Cl", "4e", 0, 0, 0.2864], ["Cl", "8h", 0.1168, 0.3137, 0]], "relaxed_in": "r²SCAN+rVV10", "starting_structure": "a calculated one from the Alexandria database"}, "values": {"refractive_index_at_long_wavelengths": 1.85, "electronic_permittivity": 3.42, "refractive_index_at_589_nm": 2.18, "refractive_index_at_589_nm_by_polarisation": {"across c": 2.17, "along c": 2.2}, "birefringence_at_long_wavelengths": 0.096, "birefringence_at_589_nm": 0.036, "abbe_number": null, "onset_of_direct_absorption_at_1_per_μm_eV": 1.41, "onset_above_band_gap_eV": 0.24, "onset_of_direct_absorption_at_10_per_μm_eV": 1.48, "direct_absorption_at_589_nm_per_μm": 0.53, "efficiency_of_an_ideal_solar_cell_0.5_μm_thick_by_direct_absorption_percent": 21.0}, "ground_state": {"method": "r²SCAN+rVV10", "program": "dft", "energy_above_hull_meV_per_atom": 22, "magnetic_order": "antiferromagnetic"}, "notes_on_the_results": {"notes": ["Every transition is moved up by 0.83 eV, which makes the least direct gap 1.34 eV, as in HSE06. The band gap in HSE06 is 1.17 eV, and without phonons nothing is absorbed between the two.", "The transition across r²SCAN+rVV10's least direct gap, at M, is forbidden or nearly so: its Kane energy 2|p|²/m is under 0.01 eV. The first transition at that point whose mean Kane energy is 1 eV or more lies 1.97 eV higher.", "The polarisations' onsets lie close together: their spread, from where one reaches 1 per μm to where all do, is 0.04 eV.", "Up to 8 eV, the mean ε₂, smoothed by 0.1 eV, has peaks of 1.1 at 1.5 eV, 2.4 at 2.4 eV, 1.5 at 3.0 eV and 1.7 at 3.4 eV.", "Light of 589 nm lies above the direct gap, so the index there is the real part of a complex one, which we haven't tested and which can change fast with the wavelength. The mean index doesn't rise from 656 nm to 486, where it is 1.91 and 1.55, so it has no Abbe number.", "Sunlight (AM1.5G) offers 41.4 mA/cm² above the band gap of 1.17 eV, of which a film 500 nm thick on a mirror, with no reflection at its front, absorbs 26.4 by direct transitions. With only the radiative loss of a perfect absorber with that gap, a film's efficiency would be 21.0%. That is as uncertain as the absorption near the edge.", "The shift exceeds the gap that it corrects, so the strength of the absorption near the edge is uncertain. Where that absorption is strong, the index is uncertain too, even at long wavelengths. In a magnet one shift for all transitions is crude, and those within an ion's own shell, which colour many such crystals, are missing."]}, "run_times": {"this_property": ["HSE06 single point with band energies (22 atoms, 3×3×3 k-mesh, bands at 6 k-points, spin-polarised): 52 s on 16 vCPUs (Intel Xeon).", "r²SCAN+rVV10 single point with independent-particle optics (22 atoms, 5×5×5 k-mesh, 202 bands, k·p interpolation between the k-points, spin-polarised): 37 s on 16 vCPUs (AMD EPYC).", "r²SCAN+rVV10 single point with independent-particle optics (22 atoms, 5×5×5 k-mesh, 1 k-point for the optics, 34 empty bands, spin-polarised): 29 s on 16 vCPUs (AMD EPYC).", "Together these used 31 vCPU-minutes."]}}